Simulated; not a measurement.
{"formula": "Cs2SnBr6", "space_group": "Fm-3m", "property": "the gap in a hybrid made for molecules, with unscreened exchange at long range", "method": {"name": "a long-range corrected hybrid, starting from the crystal as relaxed in r²SCAN+rVV10", "program": "dft", "settings": {"hybrid": "CAM-B3LYP"}, "run_in": "CAM-B3LYP", "as_run": ["The DFT code calculated the crystal as relaxed in r²SCAN+rVV10, with no atom moved, in CAM-B3LYP, which has 19% exact exchange at short range and 65% at long range, with parameters fitted to molecules."], "in_general": "CAM-B3LYP (Yanai et al., 2004) and LC-ωPBE (Vydrov and Scuseria, 2006) lack a crystal's screening. Spin–orbit coupling and zero-point motion are left out. Allowing for those, in our tests CAM-B3LYP's gaps were 1 to 3 eV too wide in semiconductors and main-group oxides, and LC-ωPBE's 4 to 5, reaching 5 and 7 with partly filled d shells. CAM-B3LYP was within about 1 eV in alkali halides and alkaline-earth fluorides. The DFT code gives the levels and the moments. Our own scripts find the band edges, taking levels between the k-mesh's points from a like hybrid of shorter range."}, "notes": ["The DFT code calculated the crystal as relaxed in r²SCAN+rVV10, with no atom moved, in CAM-B3LYP, which has 19% exact exchange at short range and 65% at long range, with parameters fitted to molecules."], "values": {"band_gap_by_CAM-B3LYP_in_eV": 5.03}, "structure": {"cell": {"a": 10.778}, "sites": [["Cs", "8c", 0.25, 0.25, 0.25], ["Sn", "4a", 0, 0, 0], ["Br", "24e", 0.2434, 0, 0]], "relaxed_in": "r²SCAN+rVV10", "starting_structure": "a calculated one from the Materials Project"}, "notes_on_the_results": {"notes": ["Band gap (CAM-B3LYP): 5.03 eV, direct, at Γ. r²SCAN+rVV10's own gap is 1.66 eV, and direct."]}, "run_times": {"this_calculation": ["CAM-B3LYP single point (9 atoms, 3×3×3 k-mesh): 18 s on 16 vCPUs (AMD EPYC).", "The DFT code, double-range-separated hybrid single point with band energies (9 atoms, 3×3×3 k-mesh, bands at 3 k-points): 21 s on 16 vCPUs (AMD EPYC).", "Together these used 10 vCPU-minutes."]}}